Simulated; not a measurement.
{"formula": "As2O3", "space_group": "P2_1/c", "property": "dielectric response", "method": {"name": "r²SCAN perturbation theory for the field, and r²SCAN+rVV10 finite displacements for the vibrations, at 0 K", "program": "dft", "known_error": "In our tests against measurements, in r²SCAN, electronic permittivities of main-group and closed-shell compounds were typically 4% too high (65 crystals), and static ones under 20 were 4% off (85, mostly measured at room temperature)."}, "notes": ["The indices and the reflectance, at normal incidence, hold well below the gap and above the vibrations, and the polarisability is by Clausius and Mossotti's relation. A single permittivity is a mean over directions, and the single index and the reflectance follow from the mean electronic permittivity. The principal indices are listed lowest first, and the birefringence is their spread.", "Tensors have x along a and y in the plane of a and b, and a Born tensor is that of the atom at its site's listed position, with a row for each direction of the field. An element's sites are numbered in the structure's order.", "The listed frequencies are harmonic, at Γ and transverse, with each degenerate set given once. Stability away from Γ wasn't calculated.", "The remaining notes are on the crystal's structure and ground state.", "A real form can lie above another if it is made at high pressure or temperature. DFT can also misrank two forms, as r²SCAN puts rutile above anatase, and hcp Co above bcc.", "The gap in r²SCAN+rVV10 is typically 20 to 30% too narrow, by our tests."], "caution": "Some of these results are doubtful; see the notes after them.", "structure": {"cell": {"a": 8.027, "b": 4.553, "c": 10.67, "beta": 124.91}, "sites": [["As", "4e", 0.0542, 0.2282, 0.3755], ["As", "4e", 0.4208, 0.673, 0.3057], ["O", "4e", 0.0958, 0.611, 0.8145], ["O", "4e", 0.1675, 0.6377, 0.1314], ["O", "4e", 0.4606, 0.0525, 0.2865]], "relaxed_in": "r²SCAN+rVV10", "starting_structure": "a measured one from the Crystallography Open Database"}, "values": {"static_permittivity": 7.25, "electronic_permittivity": 3.67, "ionic_permittivity": 3.58, "refractive_index": 1.92, "principal_refractive_indices": [1.8, 1.958, 1.986], "birefringence": 0.186, "reflectance_below_the_gap": 0.099, "electronic_polarisability_Å3_per_formula_unit": 8.99, "static_permittivity_tensor": [[8.4, 0, 0.28], [0, 8.0, 0], [0.28, 0, 5.35]], "electronic_permittivity_tensor": [[3.91, 0, 0.15], [0, 3.83, 0], [0.15, 0, 3.27]], "born_charges_e": [{"site": "As1", "mean": 2.91, "tensor": [[3.05, -0.21, -0.54], [-0.56, 3.22, -0.59], [-0.28, 0.08, 2.48]]}, {"site": "As2", "mean": 2.94, "tensor": [[3.4, 0.55, 0.75], [-0.43, 3.3, 0.38], [0.37, 0.05, 2.13]]}, {"site": "O1", "mean": -1.93, "tensor": [[-1.28, -0.94, 0.7], [-0.54, -2.69, 1.66], [0.14, 0.69, -1.83]]}, {"site": "O2", "mean": -1.98, "tensor": [[-3.13, 0.38, -1.64], [-0.02, -0.91, -0.33], [-0.4, -0.14, -1.9]]}, {"site": "O3", "mean": -1.94, "tensor": [[-2.04, -1.01, 0.73], [-1.26, -2.92, 0.84], [0.17, 0.07, -0.87]]}], "infrared_active_frequencies_cm-1": [24, 57, 70, 113, 134, 195, 210, 220, 231, 252, 275, 282, 328, 332, 346, 453, 474, 505, 517, 527, 566, 601, 623, 634, 740, 776, 801], "permittivity_that_each_adds": [0.07, 0.28, 0.01, 0.32, 0.01, 0.09, 0.04, 0.05, 0.01, 0.05, 0.05, 0.1, 0.02, 0.13, 0.07, 0.04, 0.18, 0.34, 0.1, 0.13, 0.41, 0.38, 0.19, 0.4, 0.01, 0.0, 0.08], "other_optical_frequencies_cm-1": [30, 39, 41, 65, 69, 73, 123, 132, 199, 207, 218, 234, 255, 275, 283, 326, 328, 350, 453, 475, 494, 528, 563, 583, 617, 622, 634, 726, 795, 828], "highest_polar_longitudinal_frequency_cm-1": 838}, "measured": ["Measured: highest zone-centre phonon 814 cm⁻¹ (Raman).", "Measured: refractive index 1.92 (claudetite, at 589 nm, anisotropic crystal).", "Measured: refractive index 1.92 (claudetite).", "Measured: size of the birefringence 0.14 (claudetite, greatest minus least index).", "Measured on As2O3 (senarmontite type, Fd-3m): static permittivity 3.3."], "ground_state": {"method": "r²SCAN+rVV10", "program": "dft", "energy_above_hull_meV_per_atom": 7, "magnetic_order": "none"}, "notes_on_the_results": {"notes": ["Light that passes straight through the layers has indices of 1.958 and 1.976, which differ by 0.018.", "For a field straight across the layers the static permittivity is 5.35. Of the 3.58 that the ions add to the mean permittivity, 0.41 comes from the vibration at 566 cm⁻¹ (kinetic energy 82% O and 18% As), 0.40 from that at 634 cm⁻¹ (92% O) and 0.38 from that at 601 cm⁻¹ (88% O and 12% As). The lowest vibration that adds 0.1 or more is at 57 cm⁻¹ (75% As and 25% O), and adds 0.28. The polar vibrations' mean frequency, weighted by what each adds and taken over inverse squares, is 164 cm⁻¹. That leaves out those under 57 cm⁻¹, which together add only 0.07.", "The lowest optical vibration's kinetic energy is 53% O and 47% As, and the highest one's 90% O.", "The lowest vibration at Γ, at 24 cm⁻¹, is too near zero to tell whether the crystal would distort.", "The structure's symmetry forbids piezoelectricity.", "The remaining notes are on the crystal's structure and ground state.", "The crystal lies 7 meV per atom above another structure of this formula, a measured one (COD 9009693) in space group P2_1/c too but with its atoms arranged differently."]}, "run_times": {"this_property": ["r²SCAN+rVV10 finite-difference Γ-point phonons with their ground state (20 atoms, 32 k-points): 2.1 min on 16 vCPUs (AMD EPYC).", "r²SCAN DFPT permittivity and Born charges with their ground state (20 atoms, 32 k-points, further k-points of its own for the field's response): 3 s on one H100 GPU.", "Together these used 33 vCPU-minutes and 3 s of an H100."]}}